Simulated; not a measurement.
{"formula": "LiBa2AgO4", "space_group": "P4/mmm", "property": "orbital make-up of the electronic states", "method": {"name": "r²SCAN, with Löwdin's projections of the states", "program": "our DFT code", "known_error": "In our tests on 61 crystals, our DFT code and VASP agreed within 0.05 eV on a centre and 1 point on a share nine times in ten, but another choice of orbitals often changes a share by 10 to 60% of itself, and typically moves a centre by 0.1 eV, or by 0.3 for an early metal's d and 0.7 for a metal's p."}, "notes": ["Our DFT code projects the states on free atoms' orbitals, made orthogonal by Löwdin's method, and our own script averages over energy, so counts and shares are approximate.", "A shell's centre is the mean energy of the middle 80% of its filled states, over all its element's atoms, and its marks are the means around their 10% and 90% points. Its count includes its share of the bonds, so a formally empty shell has one too.", "What a shell has below the lowest energy that is counted, as in the 2s bands of N, O and F, is left out, so its count can be short.", "Energies are from the valence-band top, and states are counted down to −12 eV, or −17 for Ba 5p. A shell may have gaps between its marks, so its centre is a mean and needn't be a level. Weight in a distant band can pull a mark far out, and the centre too.", "The shares of the highest filled and the lowest empty state are means over any states that are degenerate with them. Those within 0.3 eV can differ, since a flatter band nearby can outweigh that state.", "The rest of the states lies in shells that aren't named, such as most elements' outer s, or in no orbital, as between the atoms. Most metals' empty p shells aren't projected on, so their neighbours' counts and shares take in part of that weight.", "The empty d shell of Ba is projected on for the shares, and not for the counts.", "The d shell of Ba is wide enough to take in part of the neighbours' states, so its weight in the filled states can be too high.", "These states are calculated without spin–orbit coupling, which would split Ba 5p.", "The remaining notes are on the crystal's structure and ground state.", "In our tests on oxides and fluorides of Cu or Ag that is beyond divalent, the gap in r²SCAN was typically 45 to 65% narrower than HSE06's, which may itself be too wide."], "values": {"filled_shells": {"Ag 4d": {"electrons_per_atom": 9.1, "centre_eV": -4.71, "lower_mark_eV": -5.5, "upper_mark_eV": -2.2}, "Ba 5p": {"electrons_per_atom": 5.9, "centre_eV": -10.57, "lower_mark_eV": -11.0, "upper_mark_eV": -9.3}, "O 2p": {"electrons_per_atom": 5.2, "centre_eV": -1.51, "lower_mark_eV": -4.3, "upper_mark_eV": -0.4}}, "shares_within_0.3_eV_of_the_valence_band_top_percent": {"O 2p": 87, "Ag 4d": 7, "Ba 5d": 2, "the rest": 4}, "shares_within_0.3_eV_of_the_conduction_band_bottom_percent": {"O 2p": 53, "Ag 4d": 31, "Ba 5d": 2, "the rest": 14}, "shares_of_the_highest_filled_state_percent": {"O 2p": 83, "Ag 4d": 13, "the rest": 4}, "shares_of_the_lowest_empty_state_percent": {"O 2p": 48, "Ag 4d": 31, "the rest": 20}}, "structure": {"cell": {"a": 5.87, "c": 3.711}, "sites": [["Li", "1a", 0, 0, 0], ["Ag", "1c", 0.5, 0.5, 0], ["Ba", "2e", 0, 0.5, 0.5], ["O", "4j", 0.2552, 0.2552, 0]], "relaxed_in": "r²SCAN", "starting_structure": "a calculated one, made by putting other elements into a structure from the Materials Project or the Crystallography Open Database and relaxing it with the learned potential PET-OMat"}, "ground_state": {"method": "r²SCAN", "program": "our DFT code", "energy_above_hull_meV_per_atom": 30, "magnetic_order": "none"}, "notes_on_the_results": {"notes": ["The highest energy at which Ba 5p holds most of the states is −9.89 eV, and the next band begins 4.05 eV above that."]}, "run_times": {"this_property": ["Our DFT code, r²SCAN single point with density of states, 2 runs (8 atoms, 175 k-points, 1,500-point k-mesh for the density of states): 5 to 13 s each on 16 vCPUs.", "Of these, the runs added for the analysis of the shells (methods run: r²SCAN) used 80 vCPU-seconds.", "Of these, the runs added for the analysis of the band edges (methods run: r²SCAN) used 3.5 vCPU-minutes.", "A calculation may also rest on runs that weren't added for it."]}}